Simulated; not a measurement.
{"formula": "Y2Sc3Se6", "space_group": "C2/m", "property": "Bader charges", "method": {"name": "r²SCAN, with Bader's analysis of the density", "program": "our DFT code", "known_error": "In our tests on over 100 crystals, our DFT code's and VASP's mean charges of an element differed by 0.01 e in the median, and by about 0.3 e at most, in perchlorates, where our DFT code's match a calculation with all the electrons."}, "notes": ["A Bader charge is not an oxidation state: in a salt it's usually smaller, and in an alloy it also counts how the atoms share the space.", "Our own script averages the atoms' charges, and gives any maximum of the density on a bond between two like atoms of a non-metal or metalloid to those atoms.", "Electrons between the atoms, as in an electride, count as an atom's unless the density has a maximum there."], "structure": {"cell": {"a": 6.789, "b": 11.726, "c": 6.877, "beta": 109.24}, "sites": [["Y", "4g", 0, 0.1653, 0], ["Sc", "2c", 0, 0, 0.5], ["Sc", "4h", 0, 0.3349, 0.5], ["Se", "4i", 0.2594, 0, 0.2595], ["Se", "8j", 0.2484, 0.1643, 0.7379]], "relaxed_in": "r²SCAN", "starting_structure": "a calculated one from the Alexandria database"}, "values": {"mean_charges_e": {"Y": 1.81, "Sc": 1.67, "Se": -1.44}, "mean_basin_volumes_Å3": {"Y": 15.4, "Sc": 11.4, "Se": 32.2}}, "ground_state": {"method": "r²SCAN", "program": "our DFT code", "energy_above_hull_meV_per_atom": 4, "magnetic_order": "none"}, "run_times": {"this_property": ["Our DFT code, r²SCAN single point with Bader charges (11 atoms, 360 k-points): 16 s on 16 vCPUs (AMD EPYC)."]}}